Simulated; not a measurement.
{"formula": "Ca3Ga3NbSi2O14", "space_group": "P321", "property": "band gap", "method": {"name": "HSE06, without phonons or spin–orbit coupling, but for the values that name the coupling", "program": "dft"}, "notes": ["HSE06's band edges were sought on its k-mesh, at points where the ground state's bands lie at or near their edges, and where its own levels pointed to a narrower gap. So a place that symmetry doesn't fix is usually taken from those bands, and is only rough.", "Coordinates of k are in the reciprocal axes of the conventional cell."], "values": {"band_gap_eV": 5.34, "gap_type": "indirect", "valence_top_at": "near k = (0, 0, 0.33)", "conduction_bottom_at": "Γ", "least_direct_gap_eV": 5.43, "least_direct_gap_at": "near k = (0.15, 0.04, 0)", "band_gap_with_spin_orbit_eV": 5.33}, "structure": {"cell": {"a": 8.097, "c": 4.98}, "sites": [["Ca", "3e", 0.4236, 0, 0], ["Ga", "3f", 0.7455, 0, 0.5], ["Nb", "1a", 0, 0, 0], ["Si", "2d", "1/3", "2/3", 0.4488], ["O", "2d", "1/3", "2/3", 0.7695], ["O", "6g", 0.0833, 0.225, 0.763], ["O", "6g", 0.1553, 0.6792, 0.3097]], "relaxed_in": "r²SCAN", "starting_structure": "a calculated one from the Materials Project"}, "ground_state": {"method": "r²SCAN", "program": "dft", "energy_above_hull_meV_per_atom": 10, "band_gap_eV": 4.22, "magnetic_order": "none"}, "notes_on_the_results": {"notes": ["The gap with spin–orbit coupling is HSE06's, less the 0.01 eV that the coupling takes from the gap in r²SCAN on this structure."], "on_the_method": {"known_error": "In our tests on 35 oxides of early transition metals to which it gave over 4 eV, HSE06's gap was always wider than the measured one, mostly an edge of absorption, by 1.0 eV on average."}}, "run_times": {"this_property": ["HSE06 single point with band energies (23 atoms, 36 k-points, bands at 7 k-points): 46 s on 16 vCPUs (AMD EPYC).", "r²SCAN+SOC single point with band energies (23 atoms, 36 k-points, with a search for the band edges over many further k-points): 85 s on 16 vCPUs (AMD EPYC).", "Together these used 35 vCPU-minutes.", "Of these, the runs added for a study of the band edges with spin–orbit coupling (methods run: r²SCAN+SOC) used 23 vCPU-minutes.", "A calculation may also rest on runs that weren't added for it."]}}